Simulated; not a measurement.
{"fragment": "Mo(C6H6)2", "formula": "MoC12H12", "abbreviations": {"C6H6": "benzene, C6H6"}, "face": "Mo₃Si(110)", "about": "Part of a network of reactions for the thermal atomic layer deposition of Mo3Si on itself. The slab was cut from the crystal at rev-vdW-DF2's lattice (a = 4.891 Å), and is 6.7 Å thick, with its lowest 44% of atoms held and Si outermost. In rev-vdW-DF2 it had the lowest surface energy of 15 endings of 5 low-index faces that aren't polar, each in its smallest cell, at chemical potentials midway between those of the film's equilibria with its two neighbouring solids. In rev-vdW-DF2's tests of this slab with Cl, CO and an adatom, a finer k-mesh than the energies' moved an energy of adsorption by up to 0.008 eV (0.5%), a wider cell (where the site was the same) by 0.005 eV (0.3%), and more held layers by 0.05 eV (3.1%), where the percentages are of those energies' mean size.", "method": "Plane-wave PAW DFT. rev-vdW-DF2 made the structures and vibrations, from starts that learned potentials proposed, and r²SCAN+rVV10, optB88-vdW and RPBE are single points on those structures. optB88-vdW is close kin to rev-vdW-DF2, so their agreement shows little, and RPBE has no dispersion, so it binds large fragments too weakly. A star marks what is adsorbed. Each fragment is alone in its cell on a clean face, where a film that grows is crowded and rough. Energies are electronic, with no zero-point energy unless they say so. The slab is Mo72Si36, with its lowest 48 atoms held, in a cell of 2.03 nm² by 27.5 Å, with a dipole correction. Its k-mesh is 2×2 shifted for structures and 2×2 shifted for energies, which are extrapolated from a Gaussian smearing of 0.2 eV. Each energy had a search for lower electronic states. rev-vdW-DF2's also tested for a magnet, and the other methods have spin only where it found one. Free molecules and solids were relaxed in rev-vdW-DF2 too, in cells and meshes of their own, and each method has one cutoff for them and the slab. Atoms count as bonded within 1.22 times the sum of their covalent radii plus 0.1 Å, and hollows of different stacking aren't told apart. Wavenumbers are with the slab held still, so by the reduced mass the stretch of a bond to one of its atoms is too low, by up to about half where that atom is much the lighter.", "search": "The learned potential PET-MAD relaxed 112 starts, which were made by bringing the free molecule down onto the face, so a form that lies behind a barrier isn't among them. It then tried 96 changes to the lowest. Another learned potential relaxed 144 more starts. DFT relaxed 4 of the proposed structures. Its metal stayed off the slab. ", "known_errors": ["Against 9 binding energies of H, O and small molecules on Ru, Rh and Ir, derived from measurements, the mean absolute error was 0.33 eV (29% of the mean size) in rev-vdW-DF2, 0.49 (43%) in r²SCAN+rVV10, 0.33 (29%) in optB88-vdW and 0.29 (25%) in RPBE. In rev-vdW-DF2, all of them were too strong. RPBE's error is mostly that of NH₃ and two alkanes, which it binds too weakly or not at all. In rev-vdW-DF2, 7 differences between them of over 0.2 eV (0.61 on average) were 25% off, and 100% had the right sign. So rev-vdW-DF2 missed our pass mark (0.2 eV and 25%, with differences under 50% off and 85% right in sign). Trends between faces are barely tested. No measured case had a halogen, a precursor or a large ligand, or was on Mo or a compound.", "In all 26 whole reactions that were checked against tabulated enthalpies (of metal halides, carbonyls and RuO₄), all four methods put the way from the gaseous precursor to the film too far uphill, by a mean 1.6 to 1.9 eV a molecule (47% to 57% of the mean size). Their spread doesn't show this error, and how it's shared among the steps is unknown.", "A random 75 early fragments were searched again, about three times as hard and from another seed. In rev-vdW-DF2 that found a state over 0.1 eV lower (3% of a mean formation energy) in 6 of them, by at most 0.8 eV. The larger ones among them had had about 50 to 65 starts on PET-MAD, where later ones have 112."], "adsorption_energy_eV": {"reaction": "Mo(C6H6)2(g) → Mo(C6H6)2*", "rev-vdW-DF2": -0.96, "r²SCAN+rVV10": -1.09, "optB88-vdW": -1.08, "RPBE": -0.01, "range": "1.08 eV, 138% of their mean size (0.13 eV without RPBE)", "signs": "too near zero to tell"}, "formation_energy_eV": {"reaction": "Mo(solid) + 12 CH4(g) → Mo(C6H6)2* + 18 H2(g)", "rev-vdW-DF2": 13.24, "r²SCAN+rVV10": 14.91, "optB88-vdW": 13.05, "RPBE": 15.82, "range": "2.77 eV, 19% of their mean size (1.86 eV without RPBE)", "signs": "agree"}, "desorption": {"about": "Whole, by detailed balance with an ideal gas, assuming that every collision sticks with no barrier, on 15 sites a nm². It may react sooner. The adsorbate's atoms vibrate harmonically on a rigid slab, with imaginary modes and those under 50 cm⁻¹ raised to that, which understates the entropy of what is loosely bound.", "°C": [200, 300, 400], "rev-vdW-DF2_zero_point_change_on_adsorbing_eV": 0.03, "free_energy_of_adsorption_at_10_Pa_eV": {"rev-vdW-DF2": [0.31, 0.55, 0.8], "r²SCAN+rVV10": [0.18, 0.43, 0.67], "optB88-vdW": [0.19, 0.43, 0.68]}, "log10_rate_constant_per_s": {"rev-vdW-DF2": [7.0, 8.5, 9.6], "r²SCAN+rVV10": [5.6, 7.4, 8.6], "optB88-vdW": [5.7, 7.5, 8.7], "range": [1.4, 1.1, 1.0]}, "unbound_at_this_structure_or_too_weakly_bound_for_a_rate_in": ["RPBE"]}, "in_rev-vdW-DF2": {"bonded": "no bond to the slab", "bonds_to_the_slab_Å": "none, and the nearest contact is 2.66 Å", "own_bonds_Å": {"Mo1–C2": 2.28, "Mo1–C4": 2.28, "C2–C4": 1.42, "Mo1–C6": 2.28, "C4–C6": 1.42, "Mo1–C8": 2.27, "C6–C8": 1.42, "Mo1–C10": 2.28, "C8–C10": 1.42, "Mo1–C12": 2.28, "C2–C12": 1.42, "C10–C12": 1.42, "Mo1–C14": 2.28, "Mo1–C16": 2.28, "C14–C16": 1.42, "Mo1–C18": 2.27, "C16–C18": 1.42, "Mo1–C20": 2.29, "C18–C20": 1.42, "Mo1–C22": 2.29, "C20–C22": 1.42, "Mo1–C24": 2.28, "C14–C24": 1.42, "C22–C24": 1.42}, "bader_charge_e": 0.31, "bader_charges_e": {"Mo1": 1.09, "C2": -0.12, "C4": -0.11, "C6": -0.11, "C8": -0.12, "C10": -0.11, "C12": -0.11, "C14": -0.11, "C16": -0.11, "C18": -0.13, "C20": -0.11, "C22": -0.11, "C24": -0.12}, "work_function_eV": {"clean": 4.7, "with_it": 3.68}, "moment_of_the_cell_μB": 0.39, "largest_move_of_a_slab_atom_Å": 0.01, "wavenumbers_cm-1": "29 34 44 46 57 60 70 111 115 281 341 346 357 371 372 415 418 451 453 590 590 615 615 617 629 762 765 819 829 837 847 849 851 890 897 911 913 962 964 987 989 990 993 994 996 1107 1109 1118 1121 1126 1129 1305 1305 1365 1385 1410 1411 1413 1414 1445 1445 1489 1490 2972 2987 3070 3071 3074 3078 3084 3084 3091 3091 3096 3096", "poses_and_their_eV_above_it_on_the_structures_mesh": [["no bond to the slab", 0.0], ["no bond to the slab", 0.13], ["no bond to the slab", 0.15]], "structure_Å": "Mo1 0.00 0.00 4.27; C2 1.59 -0.75 5.72; H3 1.58 -0.68 6.81; C4 2.16 0.31 4.95; H5 2.58 1.18 5.44; C6 2.15 0.23 3.53; H7 2.56 1.04 2.92; C8 1.56 -0.90 2.89; H9 1.51 -0.94 1.80; C10 1.00 -1.96 3.66; H11 0.54 -2.81 3.15; C12 1.01 -1.88 5.08; H13 0.56 -2.67 5.67; C14 -2.13 -0.20 5.05; H15 -2.53 -0.98 5.69; C16 -2.16 -0.35 3.64; H17 -2.59 -1.24 3.18; C18 -1.61 0.67 2.81; H19 -1.58 0.53 1.73; C20 -1.04 1.84 3.39; H21 -0.60 2.60 2.74; C22 -1.01 1.98 4.80; H23 -0.54 2.86 5.25; C24 -1.55 0.96 5.63; H25 -1.51 1.07 6.72"}, "run_times": ["a search for a fragment's poses with the learned potential PET-MAD (133 atoms): 804 s on 16 vCPUs (AMD EPYC).", "relaxations with a learned potential, and not DFT (133 atoms): 23 s on one shared H100.", "rev-vdW-DF2 relaxation of a slab, 5 runs (108 to 133 atoms): 55 to 1,686 s each on 16 vCPUs (AMD EPYC).", "rev-vdW-DF2 single point on a slab, with a search for lower electronic states, 3 runs (108 to 133 atoms): 47 to 942 s each on 16 vCPUs (AMD EPYC, Intel Xeon).", "r²SCAN+rVV10 single point on a slab, with a search for lower electronic states, 2 runs (108 to 133 atoms): 133 to 1,075 s each on 16 vCPUs (AMD EPYC, Intel Xeon).", "optB88-vdW single point on a slab, with a search for lower electronic states, 2 runs (108 to 133 atoms): 56 to 889 s each on 16 vCPUs (AMD EPYC, Intel Xeon).", "RPBE single point on a slab, with a search for lower electronic states, 2 runs (108 to 133 atoms): 42 to 242 s each on 16 vCPUs (AMD EPYC).", "rev-vdW-DF2 force constants of an adsorbate by finite differences in the DFT code, 5 runs (133 atoms): 3,153 to 7,542 s each on 16 vCPUs (Intel Xeon)."]}